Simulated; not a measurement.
{"formula": "CuAu12Zn3", "space_group": "P4/mmm", "property": "Bader charges", "method": {"name": "r²SCAN, with Bader's analysis of the density", "program": "our DFT code", "known_error": "In our tests on over 100 crystals, our DFT code's and VASP's mean charges of an element differed by 0.01 e in the median, and by about 0.3 e at most, in perchlorates, where our DFT code's match a calculation with all the electrons."}, "notes": ["Sites are numbered by element in the order of the structure's list, and are given only where an element's atoms differ by 0.05 e or more.", "A Bader charge is not an oxidation state: in a salt it's usually smaller, and in an alloy it also counts how the atoms share the space.", "Our own script averages the atoms' charges, and gives any maximum of the density on a bond between two like atoms of a non-metal or metalloid to those atoms.", "Electrons between the atoms, as in an electride, count as an atom's unless the density has a maximum there.", "The values leave out spin–orbit coupling."], "structure": {"cell": {"a": 4.048, "c": 16.131}, "sites": [["Cu", "1a", 0, 0, 0], ["Au", "1c", 0.5, 0.5, 0], ["Au", "1d", 0.5, 0.5, 0.5], ["Au", "2h", 0.5, 0.5, 0.2486], ["Au", "4i", 0, 0.5, 0.123], ["Au", "4i", 0, 0.5, 0.3741], ["Zn", "1b", 0, 0, 0.5], ["Zn", "2g", 0, 0, 0.2469]], "relaxed_in": "r²SCAN", "starting_structure": "a calculated one from the Alexandria database"}, "values": {"mean_charges_e": {"Cu": 0.41, "Au": -0.21, "Zn": 0.7}, "charges_of_unlike_sites_e": {"Au1": -0.14, "Au2": -0.23, "Au3": -0.23, "Au4": -0.19, "Au5": -0.23}, "mean_basin_volumes_Å3": {"Cu": 11.6, "Au": 18.2, "Zn": 11.5}}, "ground_state": {"method": "r²SCAN", "program": "our DFT code", "energy_above_hull_meV_per_atom": 22, "magnetic_order": "none"}, "run_times": {"this_property": ["Our DFT code, r²SCAN single point with Bader charges (16 atoms, 768 k-points): 50 s on 16 vCPUs (Intel Xeon)."]}}